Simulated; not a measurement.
{"formula": "CuPdS4", "space_group": "P-1", "property": "band gap", "method": {"name": "HSE06, without phonons or spin–orbit coupling", "program": "dft", "known_error": "In our tests HSE06 closed several narrow gaps, of up to 0.3 eV, and an optical one of 0.75 eV. A zero can also be false where the real crystal has a lower symmetry."}, "notes": ["The calculation keeps the crystal's symmetry, so it could miss a gap that needs orbitals or charges to order, or atoms to pair."], "values": {"band_gap_eV": 0.0}, "structure": {"cell": {"a": 4.903, "b": 5.554, "c": 8.702, "alpha": 90.69, "beta": 103.97, "gamma": 91.63}, "sites": [["Cu", "2i", 0.1303, 0.5125, 0.7107], ["Pd", "1a", 0, 0, 0], ["Pd", "1f", 0.5, 0, 0.5], ["S", "2i", 0.0228, 0.1128, 0.7455], ["S", "2i", 0.1008, 0.3956, 0.0926], ["S", "2i", 0.3278, 0.3906, 0.5049], ["S", "2i", 0.3421, 0.8938, 0.7242]], "relaxed_in": "r²SCAN+rVV10", "starting_structure": "a calculated one from the Alexandria database"}, "ground_state": {"method": "r²SCAN+rVV10", "program": "dft", "energy_above_hull_meV_per_atom": 70, "band_gap_eV": 0.0, "magnetic_order": "none"}, "notes_on_the_results": {"notes": ["The remaining notes are on the crystal's structure and ground state.", "The crystal's relaxation began in space group C2/c with 12 atoms in the primitive cell, and didn't keep that symmetry."]}, "run_times": {"this_property": ["HSE06 single point with band energies (12 atoms, 72 k-points, bands at 10 k-points): 6.8 min on 16 vCPUs (Intel Xeon).", "HSE06 single point (12 atoms, 72 k-points): 5.8 min on 16 vCPUs (Intel Xeon).", "Together these used 3.4 vCPU-hours."]}}